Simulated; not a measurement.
{"formula": "Sr2ZnAsP", "space_group": "Cmc2_1", "property": "infrared spectrum", "method": {"name": "r²SCAN+rVV10, from the harmonic vibrations at Γ and the Born charges, with the response to a field in r²SCAN", "program": "dft", "known_error": "In our tests of r²SCAN on 200 measured infrared and Raman lines of 41 crystals, half of the frequencies were within 1.6% and nine in ten within 7%, soft ones worst, but no intensity was compared with a measurement."}, "notes": ["By symmetry, the optical modes are 5A2, seen in Raman spectra alone; and 9A1 + 4B1 + 9B2, seen in both Raman and infrared spectra.", "Only a few kinds of bond are examined in naming a mode's motion, so it may also stretch others.", "The lines are at their harmonic, transverse frequencies. Stability away from Γ wasn't calculated. Intensities are areas, averaged over directions and for a mole of the formula as it's written. A relative one has the largest as 100, and is null where symmetry forbids the line. Brackets give the direction of the field that is absorbed. Only the main shares of the kinetic energy are given."], "caution": "Some of these results are doubtful; see the notes after them.", "values": {"infrared_active_lines": 22, "strongest_line_cm-1": 234, "its_intensity_km_per_mol": 361, "total_intensity_km_per_mol": 1846, "highest_polar_longitudinal_frequency_cm-1": 278, "lines": [{"frequency_cm-1": 58, "symmetry": "A1 (∥ c)", "relative_intensity": 9, "raman_active": true, "kinetic_energy": "Zn 86%", "motion": "stretches Zn–P"}, {"frequency_cm-1": 66, "symmetry": "B2 (∥ b)", "relative_intensity": 8, "raman_active": true, "kinetic_energy": "Zn 54%, Sr 26%"}, {"frequency_cm-1": 79, "symmetry": "A2", "relative_intensity": null, "raman_active": true, "kinetic_energy": "Sr 63%, As 26%"}, {"frequency_cm-1": 89, "symmetry": "A1 (∥ c)", "relative_intensity": 0, "raman_active": true, "kinetic_energy": "Sr 61%, Zn 21%, As 16%"}, {"frequency_cm-1": 91, "symmetry": "B1 (∥ a)", "relative_intensity": 0, "raman_active": true, "kinetic_energy": "Sr 92%"}, {"frequency_cm-1": 96, "symmetry": "A1 (∥ c)", "relative_intensity": 0, "raman_active": true, "kinetic_energy": "Sr 76%, As 16%"}, {"frequency_cm-1": 102, "symmetry": "A2", "relative_intensity": null, "raman_active": true, "kinetic_energy": "Sr 58%, Zn 29%"}, {"frequency_cm-1": 107, "symmetry": "A1 (∥ c)", "relative_intensity": 1, "raman_active": true, "kinetic_energy": "Sr 85%"}, {"frequency_cm-1": 109, "symmetry": "B2 (∥ b)", "relative_intensity": 1, "raman_active": true, "kinetic_energy": "Sr 59%, Zn 28%"}, {"frequency_cm-1": 124, "symmetry": "B2 (∥ b)", "relative_intensity": 5, "raman_active": true, "kinetic_energy": "As 40%, Sr 35%, Zn 25%"}, {"frequency_cm-1": 127, "symmetry": "B1 (∥ a)", "relative_intensity": 8, "raman_active": true, "kinetic_energy": "Sr 37%, As 32%, Zn 27%"}, {"frequency_cm-1": 129, "symmetry": "A2", "relative_intensity": null, "raman_active": true, "kinetic_energy": "Sr 74%, As 16%"}, {"frequency_cm-1": 143, "symmetry": "A1 (∥ c)", "relative_intensity": 5, "raman_active": true, "kinetic_energy": "Sr 52%, As 26%, Zn 21%"}, {"frequency_cm-1": 145, "symmetry": "B2 (∥ b)", "relative_intensity": 47, "raman_active": true, "kinetic_energy": "Sr 88%"}, {"frequency_cm-1": 166, "symmetry": "A1 (∥ c)", "relative_intensity": 50, "raman_active": true, "kinetic_energy": "As 62%, Sr 24%"}, {"frequency_cm-1": 167, "symmetry": "B2 (∥ b)", "relative_intensity": 5, "raman_active": true, "kinetic_energy": "Sr 47%, As 32%, Zn 18%"}, {"frequency_cm-1": 176, "symmetry": "B2 (∥ b)", "relative_intensity": 32, "raman_active": true, "kinetic_energy": "Zn 52%, As 22%, Sr 16%"}, {"frequency_cm-1": 185, "symmetry": "B2 (∥ b)", "relative_intensity": 31, "raman_active": true, "kinetic_energy": "Sr 56%, As 40%"}, {"frequency_cm-1": 191, "symmetry": "A1 (∥ c)", "relative_intensity": 4, "raman_active": true, "kinetic_energy": "As 30%, Sr 25%, P 23%"}, {"frequency_cm-1": 193, "symmetry": "B1 (∥ a)", "relative_intensity": 66, "raman_active": true, "kinetic_energy": "Zn 51%, As 44%", "motion": "stretches Zn–As"}, {"frequency_cm-1": 194, "symmetry": "A2", "relative_intensity": null, "raman_active": true, "kinetic_energy": "Zn 50%, As 46%", "motion": "stretches Zn–As"}, {"frequency_cm-1": 220, "symmetry": "B2 (∥ b)", "relative_intensity": 32, "raman_active": true, "kinetic_energy": "P 67%, Sr 21%", "motion": "stretches Zn–P"}, {"frequency_cm-1": 223, "symmetry": "A1 (∥ c)", "relative_intensity": 3, "raman_active": true, "kinetic_energy": "P 69%, As 16%"}, {"frequency_cm-1": 228, "symmetry": "A1 (∥ c)", "relative_intensity": 99, "raman_active": true, "kinetic_energy": "P 78%", "motion": "stretches Zn–P"}, {"frequency_cm-1": 228, "symmetry": "A2", "relative_intensity": null, "raman_active": true, "kinetic_energy": "P 98%"}, {"frequency_cm-1": 234, "symmetry": "B1 (∥ a)", "relative_intensity": 100, "raman_active": true, "kinetic_energy": "P 83%, Sr 16%"}, {"frequency_cm-1": 265, "symmetry": "B2 (∥ b)", "relative_intensity": 1, "raman_active": true, "kinetic_energy": "P 97%", "motion": "stretches Zn–P"}]}, "structure": {"cell": {"a": 4.272, "b": 16.475, "c": 7.34}, "sites": [["Sr", "4a", 0, 0.0316, 0], ["Sr", "4a", 0, 0.2026, 0.3164], ["Zn", "4a", 0, 0.4063, 0.1376], ["As", "4a", 0, 0.1667, 0.7267], ["P", "4a", 0, 0.4394, 0.7967]], "relaxed_in": "r²SCAN+rVV10", "starting_structure": "a calculated one from the Open Quantum Materials Database"}, "ground_state": {"method": "r²SCAN+rVV10", "program": "dft", "energy_above_hull_meV_per_atom": 9, "magnetic_order": "none"}, "notes_on_the_results": {"notes": ["The second strongest line, at 228 cm⁻¹, is 99% as strong as the strongest, so a small error could make them change places.", "The Born charges, as means over directions and each element's atoms, are 2.22 for Sr, 1.77 for Zn, −3.00 for As and −3.21 for P. A line's dipole needn't follow from the mean Born charges, since their principal values run from 1.39 to 3.43 for Sr and from 1.45 to 2.10 for Zn.", "The remaining notes are on the crystal's structure and ground state.", "Another structure of this formula, one from OQMD in space group Cmc2_1 too but with its atoms arranged differently, lies 9 meV per atom below the crystal.", "At its size, the gap in r²SCAN+rVV10 is typically 20 to 40% too narrow, by our tests, and can be under half the real one."]}, "run_times": {"this_property": ["r²SCAN+rVV10 finite-difference Γ-point phonons with their ground state (10 atoms, 120 k-points): 90 s on 16 vCPUs (AMD EPYC).", "r²SCAN DFPT permittivity and Born charges with their ground state (10 atoms, 120 k-points, 540-point k-mesh for the density and further k-points of its own for the field's response): 72 s on 16 vCPUs (AMD EPYC).", "Together these used 43 vCPU-minutes."]}}